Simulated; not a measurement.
{"formula": "Cu2ZnSiS4", "space_group": "Pmn2_1", "property": "barrier to an ion's migration", "of": {"ion": "Cu", "charge": 1, "mechanism": "vacancy", "path": "the easiest"}, "method": {"name": "r²SCAN in a supercell, on paths from nudged elastic bands in the learned potential PET-MAD", "program": "The DFT code, with UPET 0.3.1 and ASE 3.30 for the paths"}, "notes": ["The barrier is the least energy, above the lowest form of one isolated vacancy, at which the hops that were found join into an endless path. The energy to make the vacancy, its binding to other defects, and zero-point motion are left out.", "The supercell has 64 atoms and repeats every 11.5 Å, with the crystal's lattice held. The vacancy is made by removing Cu⁺, against a uniform background charge, so no polaron goes with it.", "The potential's own values, the neighbours at the saddle and the size corrections come from structures that the learned potential PET-MAD relaxed and DFT didn't. The potential was trained on r²SCAN, and has no notion of charge.", "Each energy has its own size correction, for the strain between the defect and its periodic copies, which the potential finds in a cell of 256 atoms.", "Fixed settings of the search for hops, unless a run says otherwise: BFGS relaxes the defect's forms to 0.015 eV/Å or for 150 steps, whichever comes first. A band starts with 5 to 9 images between its ends, and has springs of 1 eV/Å² and the improved tangent. FIRE moves it to 0.3 eV/Å or for 25 steps, and then, with its top image climbing and looser limits for the others, to 0.04 eV/Å or for 80 steps. A band that passes a resting place is split there. A top image that hasn't settled is then moved on its own, by BFGS. A hop is given up if its ends relax to other places, if over 0.12 eV/Å is left on its top image, or if an atom jumps over 2.2 Å between images. In a larger cell BFGS relaxes each form and saddle to 0.01 eV/Å or for 110 steps, with a saddle kept from moving along its band. Any band still running 120 minutes into the search is stopped, and so is any relaxation at 180 minutes.", "Fixed settings of DFT's correction of a hop: it takes up to 10 quasi-Newton steps, which start from the potential's force constants and move no atom over 0.2 Å. They end once the next is predicted to change the energy by under 0.02 eV, or 0.06 after the last that is allowed, and that change is added. A saddle whose first forces reach 0.15 eV/Å (rms) is also tested by a step off it, if any step is left.", "The remaining notes are on the crystal's structure and ground state.", "r²SCAN puts Cu's and Ag's filled d levels too high, so such a compound's gap is typically 0.6 to 1.1 eV too narrow, and can close."], "structure": {"cell": {"a": 7.311, "b": 6.411, "c": 6.116}, "sites": [["Cu", "4b", 0.248, 0.1718, 0], ["Zn", "2a", 0, 0.3482, 0.4907], ["Si", "2a", 0, 0.6703, 0.9897], ["S", "2a", 0, 0.3554, 0.8739], ["S", "2a", 0, 0.6803, 0.3405], ["S", "4b", 0.2371, 0.8341, 0.8712]], "relaxed_in": "r²SCAN", "starting_structure": "a measured one from the Crystallography Open Database"}, "values": {"barrier_eV": 0.91, "path_crosses_the_crystal": "along c", "hops_calculated_in_DFT": [{"between": "two Cu sites", "length_Å": 3.77, "saddle_above_the_lowest_form_eV": 0.91}, {"between": "two Cu sites", "length_Å": 3.63, "direction": "along a", "saddle_above_the_lowest_form_eV": 0.97}, {"between": "two Cu sites", "length_Å": 3.69, "direction": "along a", "saddle_above_the_lowest_form_eV": 0.97}], "neighbours_of_the_moving_ion": {"at_the_limiting_saddle": "2 S at 2.11 to 2.17 Å, 1 more S at 2.61 Å and 1 Si at 2.87 Å", "nearest_other_atom_there": "Zn at 2.99 Å", "nearest_S_there_had_they_not_moved": "1.84 to 1.97 Å", "nearest_S_when_it_is_on_its_lattice_site": "4 at 2.27 to 2.30 Å"}, "size_correction_in_the_barrier_eV": -0.02, "by_the_learned_potential_alone": {"barrier_eV": 0.82, "energies_along_the_limiting_hop_without_size_correction_eV": [0.0, 0.18, 0.42, 0.58, 0.77, 0.84, 0.6, 0.19, 0.0], "limiting_hop_bows_by_Å": 0.7}}, "ground_state": {"method": "r²SCAN", "program": "dft", "energy_above_hull_meV_per_atom": 0, "magnetic_order": "none"}, "notes_on_the_results": {"notes": ["For the lowest vacancy, the limiting saddle and the other saddles, DFT's energy is that of a structure which the potential relaxed and DFT didn't, since DFT's forces on it were already small.", "On the potential's vacancy and saddle, r²SCAN found forces of 0.04 eV/Å (rms), so small that the energy to be gained by relaxing was only estimated.", "By the potential alone, on structures that it relaxed and with its size corrections, joining hops into one network in the ac plane takes 0.10 eV more than its own easiest path.", "Joining hops into one network in all three directions takes 1.33 eV, by a calculation that rests partly on structures which only the potential relaxed.", "In the supercell the potential has 0.84 eV for the saddle that limits its own easiest path, and on the same structures, with no atom moved, a second potential, PET-OMat, has 0.86 eV.", "The search follows a limited number of forms and hops, and can miss a lower path. Of 7 candidate hops, all were followed to a saddle."]}, "run_times": {"this_property": ["The learned potential PET-MAD, relaxations and nudged elastic bands for a vacancy's hops (63 atoms, at least 7 paths, minima and saddles relaxed again with 255 atoms): 3.5 min on 16 vCPUs (AMD EPYC).", "The learned potential PET-MAD, finite-difference Hessian to precondition DFT's steps, 4 runs (63 atoms): 40 to 48 s each on 4 vCPUs (Intel Xeon), summing to 3.0 min.", "r²SCAN single point, 4 runs (63 atoms, 1 k-point, charged cell): 30 to 75 s each on 4 vCPUs (AMD EPYC), summing to 4.1 min.", "Together these used 85 vCPU-minutes."]}}